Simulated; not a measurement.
{"formula": "Ag14SnGe", "space_group": "Amm2", "property": "orbital make-up of the electronic states", "method": {"name": "r²SCAN, with Löwdin's projections of the states", "program": "our DFT code", "known_error": "In our tests on 61 crystals, our DFT code and VASP agreed within 0.05 eV on a centre and 1 point on a share nine times in ten, but another choice of orbitals often changes a share by 10 to 60% of itself, and typically moves a centre by 0.1 eV, or by 0.3 for an early metal's d and 0.7 for a metal's p."}, "notes": ["Our DFT code projects the states on free atoms' orbitals, made orthogonal by Löwdin's method, and our own script averages over energy, so counts and shares are approximate.", "A shell's centre is the mean energy of the middle 80% of its filled states, over all its element's atoms, and its marks are the means around their 10% and 90% points. Its count includes its share of the bonds, so a formally empty shell has one too.", "Energies are from the Fermi level, and states are counted down to −12 eV, or −17 for Sn 5s, Sn 5p, Ge 4s and Ge 4p. A shell may have gaps between its marks, so its centre is a mean and needn't be a level. Weight in a distant band can pull a mark far out, and the centre too.", "Densities of states are of both spins, and are converged to about 5%, except beside narrow peaks and in dips. Those at the Fermi level are averaged over about 0.1 eV, so beside a steep edge they take in its tail.", "These states are calculated without spin–orbit coupling, which would split Sn 5p.", "The remaining notes are on the crystal's structure and ground state.", "r²SCAN puts grey tin, the reference for Sn, about 0.1 eV per atom too far below white tin, the metal (against the real difference in Mehl et al., arXiv:2010.07168). So a metal's formation energy can be about 0.1 eV too high for each Sn atom, as our fit to measured intermetallics also finds, with a wide scatter. That changes its energy above the hull only where elemental Sn is a competing phase."], "caution": "Some of these results are doubtful; see the notes after them.", "structure": {"cell": {"a": 9.523, "b": 5.884, "c": 10.137}, "sites": [["Ag", "2a", 0, 0, 0], ["Ag", "2a", 0, 0, 0.5004], ["Ag", "4c", 0.2456, 0, 0.1662], ["Ag", "4c", 0.2495, 0, 0.6674], ["Ag", "4d", 0, 0.2491, 0.7494], ["Ag", "4e", 0.5, 0.2485, 0.0798], ["Ag", "8f", 0.2454, 0.2481, 0.9181], ["Sn", "2b", 0.5, 0, 0.3309], ["Ge", "2b", 0.5, 0, 0.8289]], "relaxed_in": "r²SCAN", "starting_structure": "a calculated one from the Alexandria database"}, "values": {"filled_shells": {"Ag 4d": {"electrons_per_atom": 9.9, "centre_eV": -4.82, "lower_mark_eV": -6.2, "upper_mark_eV": -3.5}, "Sn 5s": {"electrons_per_atom": 1.6, "centre_eV": -7.49, "lower_mark_eV": -10.6, "upper_mark_eV": -1.6}, "Sn 5p": {"electrons_per_atom": 3.0, "centre_eV": -3.76, "lower_mark_eV": -7.4, "upper_mark_eV": -0.6}, "Ge 4s": {"electrons_per_atom": 1.7, "centre_eV": -8.11, "lower_mark_eV": -10.7, "upper_mark_eV": -1.8}, "Ge 4p": {"electrons_per_atom": 3.1, "centre_eV": -3.48, "lower_mark_eV": -7.1, "upper_mark_eV": -0.6}}, "states_at_the_fermi_level_per_eV_per_atom": 0.26, "mean_states_per_eV_per_atom_in_ranges_from_the_fermi_level": {"−1.5 to 0 eV": 0.27, "−0.3 to 0 eV": 0.27, "0 to 0.3 eV": 0.26, "0 to 1.5 eV": 0.26}, "shares_at_the_fermi_level_percent": {"Ag 4d": 13, "Ge 4p": 11, "Sn 5p": 11, "Sn 5s": 2, "Ge 4s": 2, "the rest": 61}, "states_at_the_fermi_level_per_eV_per_atom_of_its_element": {"Ag 4d": 0.038, "Sn 5s": 0.095, "Sn 5p": 0.45, "Ge 4s": 0.087, "Ge 4p": 0.46}}, "ground_state": {"method": "r²SCAN", "program": "our DFT code", "energy_above_hull_meV_per_atom": 51, "magnetic_order": "none"}, "notes_on_the_results": {"notes": ["Within 1.5 eV of the Fermi level the density of states, per eV and atom and averaged over about 0.1 eV, is highest (0.30) at −0.75 eV. Within 1.5 eV of the Fermi level it is lowest (0.24) at −1.00 eV.", "The rest of the states lies in shells that aren't named, such as most elements' outer s, or in no orbital, as between the atoms. At the Fermi level it is so large that the named shells are a poor description. Most metals' empty p shells aren't projected on, so their neighbours' counts and shares take in part of that weight."]}, "run_times": {"this_property": ["Our DFT code, r²SCAN single point with density of states (16 atoms, 196 k-points, 1,183-point k-mesh for the density of states): 2.2 min on 16 vCPUs (Intel Xeon)."]}}